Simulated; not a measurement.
{"formula": "KNbO3", "space_group": "Pm-3m", "property": "relaxed structure and ground state", "method": {"name": "PBE", "program": "dft", "in_general": "The crystal is relaxed with density functional theory in a plane-wave PAW code, using PBE, a GGA functional, with spin. DFT starts from a learned potential's guess (PET-MAD or PET-OMat) where that lies near the starting structure, and from the starting structure too where the guess goes far. A few collinear magnetic orders are tried wherever a moment survives, and the relaxation keeps the starting symmetry unless such an order lowers it. All this is at 0 K, for perfectly ordered crystals, without zero-point energy, spin–orbit coupling, a Hubbard U or long-range dispersion forces."}, "structure": {"cell": {"a": 4.027}, "sites": [["K", "1a", 0, 0, 0], ["Nb", "1b", 0.5, 0.5, 0.5], ["O", "3c", 0, 0.5, 0.5]], "relaxed_in": "PBE", "starting_structure": "a calculated one from the Materials Project", "before_relaxation": {"space_group": "Pm-3m", "cell": {"a": 4.09}, "sites": [["K", "1a", 0, 0, 0], ["Nb", "1b", 0.5, 0.5, 0.5], ["O", "3c", 0, 0.5, 0.5]]}}, "values": {"volume_Å3_per_atom": 13.06, "density_g_per_cm3": 4.58, "formation_energy_eV_per_atom": -2.51, "band_gap_eV": 1.53, "least_direct_gap_eV": 2.18, "magnetic_order": "none"}, "measured": ["Measured at an unlisted temperature, in space group Amm2: a = 3.971 Å, b = 5.697 Å and c = 5.720 Å (Katz and Megaw, Acta Crystallographica, 1967; COD 2310011). The relaxed volume is 0.9% larger. The relaxed crystal is more symmetric than the measured one: its cell's shape differs by strains of up to 1.1%, and its atoms are displaced by up to 0.12 Å."], "notes_on_the_results": {"notes": ["Relaxed KNbO₃: space group Pm-3m, 5 atoms in the primitive cell, 13.06 Å³ per atom, 4.58 g/cm³", "Neighbours: K has 12 O at 2.85 Å [KO₁₂ cuboctahedron]. Nb has 6 O at 2.01 Å [NbO₆ octahedron]. O has 2 Nb at 2.01 Å (180° apart) and 4 K at 2.85 Å. The shortest K–Nb distance is 3.49 Å.", "Formation energy: −2.510 eV per atom, from bcc K (space group Im-3m), bcc Nb (space group Im-3m) and O₂ molecules.", "Magnetism: no moments survive from a start with parallel spins.", "Band gap (PBE): 1.53 eV, indirect, from R to Γ. The least direct gap is 2.18 eV, at Γ."]}, "run_times": {"this_calculation": ["The learned potential PET-MAD, first guess at the structure, which DFT may not use (5 atoms): 11 s on 4 vCPUs (AMD EPYC).", "PBE single point, 2 runs (5 atoms): 2 s (128 k-points, spin-polarised) and 2 s (9×9×9 k-mesh) on 4 vCPUs (Intel Xeon).", "PBE relaxation (5 atoms, 128 k-points, 4 steps): 4 s on 4 vCPUs (Intel Xeon).", "PBE single point with band energies, 2 runs (5 atoms, 128 k-points): 1 s (bands at 45 k-points) and 1 s (bands at 4 k-points) on 4 vCPUs (Intel Xeon).", "Together these used 84 vCPU-seconds."]}}